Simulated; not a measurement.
{"formula": "Y6ScAl2", "space_group": "C2/m", "property": "relaxed structure and formation energy", "method": {"name": "r²SCAN", "program": "dft", "known_error": "On alloys and other crystals with few anions or none in our tests, it missed measured formation enthalpies by 0.05 eV per atom and volumes by 1.5% on average. Its competing phases and elements may have used any of our builds. Put on one zero, their energies agreed within 0.13 meV per atom in nine of ten, but about one magnetic run in fifty ended in another state."}, "notes": ["A learned potential took the relaxation's first steps, and DFT finished it. No distortion of lower symmetry was looked for, except any that an order of spins or orbitals brings, so the crystal may be unstable against one.", "The hull is built from a list of measured and predicted phases of these elements, in the same method. Most of those were relaxed by a learned potential and then loosely by DFT, which in a few left the potential's cell as it was.", "In our tests the cohesive energies of 22 transition metals missed by 0.4 eV per atom on average, and a compound carries its elements' errors in proportion.", "The states at the Fermi level are averaged over about 0.1 eV.", "A label such as Y1 counts that element's sites, in the structure's order.", "The formation energy is relative to hcp Y (ferromagnetic in r²SCAN, unlike the real metal; the moments lower that metal by about 40 meV per Y atom), hcp Sc (ferromagnetic in r²SCAN, unlike the real metal; the moments lower that metal by about 40 meV per Sc atom) and fcc Al.", "Our list of phases has no other structure of this formula, so none was compared."], "caution": "Some of these results are doubtful; see the notes after them.", "values": {"formation_energy_eV_per_atom": -0.172, "energy_above_hull_meV_per_atom": 58, "cohesive_energy_eV_per_atom": 4.16, "band_gap_eV": 0.0, "states_at_fermi_level_per_eV_per_atom": 0.75, "unenhanced_sommerfeld_coefficient_mJ_per_K2_per_mol_of_atoms": 1.76, "density_g_per_cm3": 4.16, "volume_Å3_per_atom": 28.01, "magnetic_order": "antiferromagnetic", "kind_of_order_is_decided_in_this_method": false, "net_moment_μB_per_formula_unit": 0.0, "dimensions_of_bonding": 3, "is_polar": false, "nearest_neighbours_Å": {"Sc–Al": 2.96, "Y–Al": 3.13}, "neighbours": {"Y1": "2 Al at 3.13 Å, 9 Y at 3.35 to 3.65 Å and 1 Sc at 3.75 Å", "Y2": "2 Al at 3.29 Å and 10 Y at 3.35 to 3.65 Å [anticuboctahedron]", "Y3": "3 Al (2 at 3.13 and 1 at 3.68 Å), 7 Y at 3.35 to 3.63 Å and 2 Sc at 3.47 Å", "Sc": "4 Al at 2.96 Å, 8 Y (4 at 3.47, 2 at 3.75 and 2 at 3.84 Å) and 2 Sc at 3.63 Å", "Al": "2 Sc at 2.96 Å, 7 Y (4 at 3.13, 2 at 3.29 and 1 at 3.68 Å) and 2 Al at 3.63 Å"}, "lowest_mixture_of_other_formulas": [{"formula": "Y2Al", "space_group": "Pnma", "share_of_atoms": 0.5, "formation_energy_eV_per_atom": -0.336, "structure_is_from": "the Materials Project"}, {"formula": "Y", "share_of_atoms": 0.333}, {"formula": "Sc2Al", "space_group": "P6_3/mmc", "share_of_atoms": 0.167, "formation_energy_eV_per_atom": -0.376, "structure_is_from": "the Materials Project"}], "energy_above_that_mixture_meV_per_atom": 58}, "structure": {"cell": {"a": 12.497, "b": 3.626, "c": 11.691, "beta": 107.87}, "sites": [["Y", "4i", 0.0296, 0, 0.3293], ["Y", "4i", 0.3103, 0, 0.4021], ["Y", "4i", 0.3224, 0, 0.119], ["Sc", "2a", 0, 0, 0], ["Al", "4i", 0.3549, 0, 0.8165]], "relaxed_in": "r²SCAN", "before_relaxation": {"source": "a calculated one from the Alexandria database", "space_group": "C2/m", "cell": {"a": 12.495, "b": 3.614, "c": 11.628, "beta": 107.67}, "sites": [["Y", "4i", 0.0282, 0, 0.3311], ["Y", "4i", 0.3095, 0, 0.4046], ["Y", "4i", 0.3224, 0, 0.1205], ["Sc", "2a", 0, 0, 0], ["Al", "4i", 0.3558, 0, 0.8154]]}}, "notes_on_the_results": {"notes": ["The magnetic order is undecided, since the lowest states are too close to rank with confidence. DFT often gives a metal weak moments that the real one lacks, so this one's may not be real."]}, "run_times": {"relaxation_and_ground_state": ["The learned potential PET-MAD, first guess at the structure, which DFT may not use (9 atoms): 13 s on 4 vCPUs (Intel Xeon).", "r²SCAN single point, 2 runs (9 atoms): 10 s (144 k-points, light settings) and 26 s (48 k-points, spin-polarised) on 4 vCPUs (AMD EPYC).", "r²SCAN single point, 19 runs (spin-polarised): from 13 s (9 atoms, 150 k-points, light settings) to 93 s (18 atoms, 216 k-points) on 16 vCPUs (AMD EPYC), summing to 12 min.", "r²SCAN relaxation, 2 runs (spin-polarised): 34 s (9 atoms, 180 k-points, 7 steps) and 2.0 min (18 atoms, 90 k-points, 6 steps) on 16 vCPUs (AMD EPYC).", "r²SCAN single point with band energies (18 atoms, 216 k-points, bands at 155 k-points, spin-polarised): 98 s on 16 vCPUs (AMD EPYC).", "Together these used 4.3 vCPU-hours."]}}